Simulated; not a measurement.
{"formula": "Lu2WO6", "space_group": "P2/c", "property": "infrared spectrum", "method": {"name": "r²SCAN, from the harmonic vibrations at Γ and the Born charges", "program": "dft", "known_error": "In our tests of r²SCAN on 200 measured infrared and Raman lines of 41 crystals, half of the frequencies were within 1.6% and nine in ten within 7%, soft ones worst, but no intensity was compared with a measurement."}, "notes": ["By symmetry, the optical modes are 26Ag + 28Bg, seen in Raman spectra alone; and 25Au + 26Bu, seen in infrared spectra alone.", "The lines are at their harmonic, transverse frequencies. Stability away from Γ wasn't calculated. Only some are described one by one, mostly the strongest. Intensities are areas, averaged over directions and for a mole of the formula as it's written. A relative one has the largest as 100, and is null where symmetry forbids the line. Brackets give the direction of the field that is absorbed. Only the main shares of the kinetic energy are given. A line with no motion named may still stretch bonds.", "The values leave out spin–orbit coupling.", "The remaining notes are on the crystal's structure and ground state.", "In a wide-gap oxide of Ti, V, Nb, Ta, Mo or W, the gap in r²SCAN is typically 0 to 15% below the measured edge of absorption, by our tests.", "With spin–orbit coupling a gap in r²SCAN is usually too narrow, so it needn't be nearer the real one than the gap without."], "caution": "Some of these results are doubtful; see the notes after them.", "structure": {"cell": {"a": 7.536, "b": 5.258, "c": 11.195, "beta": 104.74}, "sites": [["Lu", "2e", 0, 0.1833, 0.25], ["Lu", "2f", 0.5, 0.2395, 0.25], ["Lu", "4g", 0.2962, 0.3167, 0.9213], ["W", "4g", 0.2213, 0.2439, 0.6132], ["O", "4g", 0.012, 0.1421, 0.8863], ["O", "4g", 0.1326, 0.3466, 0.4499], ["O", "4g", 0.2105, 0.4826, 0.229], ["O", "4g", 0.2894, 0.0362, 0.7744], ["O", "4g", 0.3476, 0.0332, 0.0696], ["O", "4g", 0.4396, 0.4588, 0.6041]], "relaxed_in": "r²SCAN", "starting_structure": "a measured one from the Crystallography Open Database"}, "values": {"infrared_active_lines": 51, "strongest_line_cm-1": 394, "its_intensity_km_per_mol": 1433, "total_intensity_km_per_mol": 9220, "highest_polar_longitudinal_frequency_cm-1": 862, "lines": [{"frequency_cm-1": 67, "symmetry": "Bg", "relative_intensity": null, "raman_active": true, "kinetic_energy": "Lu 67%, W 26%"}, {"frequency_cm-1": 165, "symmetry": "Bu (⊥ b)", "relative_intensity": 30, "raman_active": false, "kinetic_energy": "Lu 48%, O 35%, W 17%"}, {"frequency_cm-1": 296, "symmetry": "Bu (⊥ b)", "relative_intensity": 32, "raman_active": false, "kinetic_energy": "O 90%", "motion": "bends WO₆ groups"}, {"frequency_cm-1": 323, "symmetry": "Bu (⊥ b)", "relative_intensity": 33, "raman_active": false, "kinetic_energy": "O 84%", "motion": "bends WO₆ groups"}, {"frequency_cm-1": 351, "symmetry": "Bu (⊥ b)", "relative_intensity": 95, "raman_active": false, "kinetic_energy": "O 88%", "motion": "bends WO₆ groups"}, {"frequency_cm-1": 394, "symmetry": "Au (∥ b)", "relative_intensity": 100, "raman_active": false, "kinetic_energy": "O 83%", "motion": "bends WO₆ groups"}, {"frequency_cm-1": 462, "symmetry": "Bu (⊥ b)", "relative_intensity": 26, "raman_active": false, "kinetic_energy": "O 96%", "motion": "bends WO₆ groups"}, {"frequency_cm-1": 573, "symmetry": "Bu (⊥ b)", "relative_intensity": 31, "raman_active": false, "kinetic_energy": "O 99%", "motion": "stretches Lu–O"}, {"frequency_cm-1": 738, "symmetry": "Bu (⊥ b)", "relative_intensity": 37, "raman_active": false, "kinetic_energy": "O 97%", "motion": "stretches W–O antisymmetrically"}, {"frequency_cm-1": 842, "symmetry": "Bu (⊥ b)", "relative_intensity": 10, "raman_active": false, "kinetic_energy": "O 99%", "motion": "stretches W–O"}], "all_absorbing_lines_cm-1": [80, 83, 103, 107, 121, 131, 140, 142, 145, 154, 160, 165, 167, 172, 180, 231, 232, 248, 259, 284, 286, 289, 293, 296, 318, 323, 330, 351, 383, 394, 411, 413, 415, 462, 464, 475, 490, 529, 529, 559, 573, 584, 600, 601, 638, 656, 693, 738, 788, 840, 842], "their_relative_intensities": [2, 0, 3, 2, 0, 4, 2, 2, 0, 1, 2, 30, 3, 18, 13, 10, 2, 0, 2, 23, 2, 0, 2, 32, 6, 33, 1, 95, 1, 100, 1, 6, 3, 26, 1, 21, 11, 10, 2, 19, 31, 2, 22, 13, 16, 13, 8, 37, 0, 1, 10]}, "ground_state": {"method": "r²SCAN", "program": "dft", "energy_above_hull_meV_per_atom": 0, "magnetic_order": "none"}, "notes_on_the_results": {"notes": ["The second strongest line, at 351 cm⁻¹, is 95% as strong as the strongest, so a small error could make them change places.", "The Born charges, as means over directions and each element's atoms, are 4.08 for Lu, 6.63 for W and −2.47 for O.", "The remaining notes are on the crystal's structure and ground state.", "Learned potentials relaxed some other structures of this formula and put them higher, and DFT didn't calculate them, so one may still be lower.", "The ground state's band edges weren't searched for again with spin–orbit coupling, so its gap with that may be too wide."]}, "run_times": {"this_property": ["r²SCAN DFPT Γ-point phonons, permittivity and Born charges with their ground state (36 atoms, 24 k-points, 128-point k-mesh for the field's response in a reduced basis): 33 min on 16 vCPUs (AMD EPYC)."]}}